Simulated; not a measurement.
{"property": "core-level binding energies and their shifts (XPS)", "surface": "β-Si₃N₄(0001) with 6.0 NH₂ and 6.0 NH per nm²", "species": "SiH2(NHtBu)2 (bis(tert-butylamino)silane), adsorbed whole. No atom of it is within bonding distance of the surface. It donates 1 hydrogen bond.", "structure_from": "r²SCAN+rVV10 in our DFT code relaxed it, after a search with a learned potential. It's the lowest structure found in which the adsorbate stays whole, and its reactions, which may lead lower, weren't searched for. In that functional it lies at -0.72 eV from the clean slab and the free adsorbate.", "series": ["Core levels after adsorption of the disubstituted silanes, SiH2X2, on β-Si₃N₄(0001) with 6.0 NH₂ and 6.0 NH per nm², changing the group X", "Core levels after adsorption of SiH2(NHtBu)2 on NHx-ended nitrides, changing the nitride", "Core levels after adsorption of SiH2(NHtBu)2 on the metals, nitrides and oxides that meet in selective deposition, changing the surface", "Core levels after adsorption of SiH2(NHtBu)2 on β-Si₃N₄(0001), changing how the surface is ended"], "slab": "The slab was cut from the bulk crystal, with five atomic planes. Its lowest layers are held at the bulk's places, and their cut bonds are capped with H. Its top was annealed with the learned potential PET-MAD-S 1.6, and r²SCAN+rVV10 then chose among several forms. Here its cell has 46 Si, 71 N, 67 H and 8 C in all, on 1.50 nm², which makes 0.67 of the added species per nm². The crystal's own narrow channels run straight through the slab, to its held back.", "definition": "A binding energy is the energy that takes one electron out of that atom's core shell, with the other electrons relaxed and the nuclei held, as in the main line of an X-ray photoelectron spectrum (XPS). It counts from the clean face's vacuum level, with the substrate's own lines held where they are on the clean face, as spectra are aligned in practice. A measured spectrum counts from the sample's Fermi level, and so lies several eV lower, so it's the distances between the lines here, the substrate's included, that compare with one. A shift is this line less the other, so that a positive one is a higher binding energy. Its initial-state part is the change in the depth of the shell's Kohn–Sham level without a hole, and its final-state part is the rest, which is negative where the hole is better screened. Satellites, multiplets and vibrations are left out.", "method": "Plane-wave PAW DFT in VASP 6.6.1, in r²SCAN, HSE06 and PBEsol, all on that one structure, with a cutoff of 450 eV, real-space projectors, Gaussian smearing of 0.05 eV, the Γ point, and the Coulomb kernel cut off across the vacuum. The PAW files are Si_GW, N_GW, H and C. Each energy is the difference of two self-consistent total energies, with and without the hole (ΔSCF). The hole is spherical and has no spin, and the rest of the core is frozen. The runs have no spin. The electron leaves the slab. Our own classical correction turns the thin slab, with a hole in every cell, into a thick solid with one hole. It treats the hole as a charge in a layered dielectric (after Komsa and Pasquarello, Phys. Rev. Lett. 110, 095505, 2013), whose permittivity is the slab's own answer to a field in r²SCAN. With a hole the bands' fillings are held, with few or no empty bands, so VASP's warnings of too few bands and of their order are expected. The energy is minimised until a step gains under 3 meV, or for at most 16 steps (twice, if those still gain over 30), in PBEsol from the ground state's orbitals, and then in each other functional from the last one's. That aims at the state which grows out of the ground state, though where the hole pulls an empty level down, electrons can drift into it. Charges are Bader's, from critic2, and count the hole's own. They're only a rough guide to a shift, since a hole makes its atom's basin swell, and the border between two atoms of one element moves easily. So a species' gain of Bader electrons overstates what the hole draws from the slab, most of all where its atom is bonded to the surface. A bond here is a distance within about 0.4 Å of the sum of two covalent radii.", "scale": "The calculation gives only differences, so each functional is made to match one measured line of each element, which no shift depends on: Si 2p3/2 at 107.1 eV in SiH4 gas (our estimate from the 107.3 eV that Ozaki et al., 2016 give for Si 2p, which we take for the doublet's centre); N 1s at 405.52 eV in NH3 gas (as given by Jana and Herbert, 2023); C 1s at 290.84 eV in CH4 gas (as given by Wang and Chong, 2025).", "known_errors": "Our lab check was on OH, water and small molecules on oxides, half of them on TiO₂. r²SCAN missed 14 measured shifts between two lines of one element in one sample by 0.30 eV on average, or 11% of their mean size (HSE06 by 0.31 eV and PBEsol by 0.29 eV), and by 1.1 at most, and had the right sign in 14 of the 14 of 0.2 eV or more. It missed 4 distances between lines of unlike elements by 0.34 eV on average, or 0.16% (HSE06 by 0.26 eV and PBEsol by 0.53 eV), and by 0.5 at most. That met our own marks. It had no case like this one, with such a species on this sort of substrate, so these values' errors may be larger. On the molecules by which we chose the PAW files, r²SCAN's shifts differed on average from those of all-electron PySCF, whose whole core relaxes, by 0.18 eV for Si (7%; 6 molecules; 0.11 eV in the final-state part alone), 0.04 eV for N (1%; 8 molecules; 0.02 eV in the final-state part alone) and 0.05 eV for C (1%; 10 molecules; 0.03 eV in the final-state part alone). In tests on a few insulators and semiconductors, a line moved by 0.03 eV on average and 0.16 at most with the holes twice as far apart, at the same coverage (21 holes, in PBEsol); by 0.03 eV on average and 0.10 at most with a thicker slab (9 holes, in PBEsol); by 0.01 eV on average and 0.08 at most with a finer k-mesh (15 holes, in PBEsol); by 0.03 eV on average and 0.13 at most with a cutoff of 600 eV and exact projectors (9 holes, in r²SCAN). Between our thin slabs of one compound, the distance of the substrate's own lines from each other varies by up to about 0.4 eV (0.7 in SrTiO₃). No shift of a surface species from a free molecule was checked against measurements, and such a one also has the error of the face's vacuum level. The lines are for this coverage, and include the field of the species in the other cells. In three PBEsol tests outside metals, a quarter of the coverage moved a line by 0.14 to 0.37 eV, or 14 to 27% of the species' change to the vacuum level. A line also depends on its structure: bonds 0.02 Å shorter moved one molecule's Hf 4f by 0.22 eV.", "substrate": {"about": "Its own lines are of a hole on one atom near the clean slab's middle, which is only 4 Å under its outermost atoms, moved by their initial-state shifts to the mean of that element's atoms there.", "binding_energy_eV": {"Si 2p3/2": {"r²SCAN": 104.67, "HSE06": 104.68, "PBEsol": 104.55}, "N 1s": {"r²SCAN": 400.42, "HSE06": 400.44, "PBEsol": 400.55}}, "standard_deviation_of_those_atoms'_levels_in_r²SCAN_eV": {"Si": 0.05, "N": 0.1}, "electronic_permittivity_in_the_slab's_middle_in_r²SCAN": 4.1, "change_of_the_vacuum_level_from_the_clean_face's_in_r²SCAN_eV": 0.27}, "lines": [{"line": "Si 2p3/2", "atom": "Si1", "which_is": "Si in SiH2(NHtBu)2 (which has no bond to the surface), bonded to 2 H and 2 N", "atoms_like_it_with_itself": 1, "bond_lengths_ang": {"H": [1.49, 1.5], "N": [1.71, 1.71]}, "height_over_the_clean_face's_outermost_heavy_atom_ang": 3.1, "binding_energy_eV": {"r²SCAN": 105.16, "HSE06": 105.19, "PBEsol": 105.08}, "shifts": [{"from": "the substrate's own line", "eV": {"r²SCAN": 0.49, "HSE06": 0.51, "PBEsol": 0.53}, "initial-state_part_in_r²SCAN_eV": -0.11, "final-state_part_in_r²SCAN_eV": 0.6}, {"from": "free SiH2(NHtBu)2's Si bonded to 2 H and 2 N", "eV": {"r²SCAN": -1.11, "HSE06": -1.12, "PBEsol": -1.13}, "initial-state_part_in_r²SCAN_eV": -0.26, "final-state_part_in_r²SCAN_eV": -0.85}], "in_r²SCAN": {"bader_charge_without_and_with_the_hole_e": [2.88, 2.46], "species'_gain_of_bader_electrons_with_the_hole": 0.08, "correction_for_the_hole's_images_already_included_eV": 2.57}}, {"line": "N 1s", "atom": "N2", "which_is": "N in SiH2(NHtBu)2 (which has no bond to the surface), bonded to H, C and Si", "atoms_like_it_with_itself": 2, "bond_lengths_ang": {"H": [1.01], "C": [1.47], "Si": [1.71]}, "height_over_the_clean_face's_outermost_heavy_atom_ang": 2.8, "binding_energy_eV": {"r²SCAN": 402.19, "HSE06": 402.2, "PBEsol": 402.26}, "shifts": [{"from": "the substrate's own line", "eV": {"r²SCAN": 1.77, "HSE06": 1.76, "PBEsol": 1.71}, "initial-state_part_in_r²SCAN_eV": 1.01, "final-state_part_in_r²SCAN_eV": 0.76}, {"from": "free SiH2(NHtBu)2's N bonded to H, C and Si", "eV": {"r²SCAN": -1.37, "HSE06": -1.36, "PBEsol": -1.4}, "initial-state_part_in_r²SCAN_eV": -0.43, "final-state_part_in_r²SCAN_eV": -0.94}], "in_r²SCAN": {"bader_charge_without_and_with_the_hole_e": [-1.61, -1.41], "species'_gain_of_bader_electrons_with_the_hole": 0.08, "range_of_the_like_atoms'_initial-state_shifts_from_this_one_eV": [0.0, 0.06], "correction_for_the_hole's_images_already_included_eV": 2.56}}, {"line": "C 1s", "atom": "C3", "which_is": "C in SiH2(NHtBu)2 (which has no bond to the surface), bonded to N and 3 C", "atoms_like_it_with_itself": 2, "bond_lengths_ang": {"N": [1.47], "C": [1.52, 1.53, 1.53]}, "height_over_the_clean_face's_outermost_heavy_atom_ang": 3.5, "binding_energy_eV": {"r²SCAN": 290.32, "HSE06": 290.38, "PBEsol": 290.39}, "shifts": [{"from": "free SiH2(NHtBu)2's C bonded to N and 3 C", "eV": {"r²SCAN": -1.08, "HSE06": -1.08, "PBEsol": -1.12}, "initial-state_part_in_r²SCAN_eV": -0.33, "final-state_part_in_r²SCAN_eV": -0.75}], "in_r²SCAN": {"bader_charge_without_and_with_the_hole_e": [0.46, -0.67], "species'_gain_of_bader_electrons_with_the_hole": 0.06, "correction_for_the_hole's_images_already_included_eV": 2.63}}, {"line": "C 1s", "atom": "C4", "which_is": "C in SiH2(NHtBu)2 (which has no bond to the surface), bonded to 3 H and C", "atoms_like_it_with_itself": 6, "bond_lengths_ang": {"H": [1.09, 1.09, 1.09], "C": [1.52]}, "height_over_the_clean_face's_outermost_heavy_atom_ang": 2.7, "binding_energy_eV": {"r²SCAN": 288.97, "HSE06": 288.99, "PBEsol": 288.97}, "shifts": [{"from": "free SiH2(NHtBu)2's C bonded to 3 H and C", "eV": {"r²SCAN": -1.19, "HSE06": -1.19, "PBEsol": -1.21}, "initial-state_part_in_r²SCAN_eV": -0.35, "final-state_part_in_r²SCAN_eV": -0.84}], "in_r²SCAN": {"bader_charge_without_and_with_the_hole_e": [-0.04, -1.12], "species'_gain_of_bader_electrons_with_the_hole": 0.05, "range_of_the_like_atoms'_initial-state_shifts_from_this_one_eV": [-0.09, 0.08], "correction_for_the_hole's_images_already_included_eV": 2.55}}], "agreement_of_the_functionals": {"shifts_whose_sign_they_agree_on": 6, "shifts_whose_sign_they_disagree_on": 0, "their_mean_span": "0.04 eV, or 3% of the shifts' mean size"}, "clean_face's_top_atoms'_binding_energies_in_r²SCAN_eV": ["N bonded to 2 H and Si, 0.0 Å deep: 402.16", "Si bonded to 4 N, 1.4 Å deep: 104.83", "N bonded to H and 2 Si, 1.5 Å deep: 400.95", "N bonded to 3 Si, 1.2 Å deep: 400.59", "Si bonded to 4 N, 2.9 Å deep: 104.71", "N bonded to 3 Si, 2.9 Å deep: 400.64"], "structure": {"about": "In Å, with z along the outward normal. The atoms with lines are numbered, and the rest of the species and the slab's nearest atoms follow.", "cell_ang": [[13.158, 0.0, 0.0], [-6.579, 11.395, 0.0], [0.0, 0.0, 24.0]], "atoms": ["Si1 0.00 0.00 0.00", "N2 0.15 1.69 -0.26", "C3 0.98 2.65 0.48", "C4 1.04 3.94 -0.32", "H 0.97 -0.79 -0.82", "H 0.36 -0.26 1.42", "C 0.37 2.94 1.86", "C 2.40 2.09 0.66", "H 0.98 3.65 2.42", "H -0.63 3.35 1.75", "H 0.29 2.02 2.44", "H 2.86 1.91 -0.31", "H 3.02 2.80 1.21", "H 2.38 1.15 1.21", "H 1.66 4.69 0.18", "H 0.04 4.36 -0.44", "H 1.46 3.76 -1.32", "H -0.46 2.10 -0.95", "C -3.24 -2.03 0.50", "C -2.81 -0.58 0.25", "C -2.65 0.14 1.59", "C -3.89 0.15 -0.56", "N -1.54 -0.58 -0.48", "H -3.32 -2.57 -0.45", "H -2.50 -2.54 1.11", "H -4.21 -2.08 1.00", "H -1.94 -0.39 2.24", "H -2.28 1.16 1.44", "H -3.61 0.20 2.11", "H -4.01 -0.30 -1.55", "H -3.63 1.20 -0.69", "H -4.86 0.10 -0.06", "H -1.51 -1.24 -1.25", "H 0.35 -1.86 -2.41", "N -0.43 -2.14 -2.98", "H -1.95 0.94 -2.30", "H 1.52 1.26 -2.20", "H -0.20 6.00 -2.21", "H -4.97 -2.72 -2.21", "H -3.51 -2.30 -2.90", "H -0.51 4.51 -2.91", "H -2.86 2.23 -2.89", "H -2.84 -0.52 -3.83", "N -2.01 1.70 -2.97", "H 3.03 1.62 -2.88", "N -4.51 -2.41 -3.06", "H 0.63 2.99 -3.85", "H -0.49 -3.15 -3.02", "N -0.19 5.45 -3.06", "N 2.06 1.41 -3.05", "H -5.94 -0.83 -3.86", "Si -0.76 -1.30 -4.45", "H 2.04 -1.69 -3.80", "H 1.86 5.90 -3.86", "H -4.75 2.09 -3.87", "N -2.45 -1.10 -4.56", "H 3.79 3.36 -3.85"]}, "run_times": ["the ground state of a slab in VASP, in PBEsol and then r²SCAN and then HSE06, with its answer to a field (192 atoms): 1,400 s on 16 vCPUs (AMD EPYC).", "a core hole of a slab in VASP, in PBEsol and then r²SCAN and then HSE06, 4 runs (192 atoms): 932 to 1,472 s each on 16 vCPUs (AMD EPYC)."]}